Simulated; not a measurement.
{"series": "Core levels of the products of the adsorption of water and the alcohols, ROH, on bare diamond(100), with symmetric dimers (2×1)", "what_changes": "the group R", "about": "These values are gathered from the members' own records, and the series may have further members that aren't given here. A pair of members is compared in the methods that have both. The methods disagree on it if two put it in opposite orders, each by more than any stated margin, and it's otherwise too close to tell if one is within that margin. Signs are counted likewise. A percentage is null where the mean size is within the margin. Agreement between methods doesn't show that they're right.", "quantities": [{"quantity": "O 1s binding energy from the clean face's vacuum level, in eV", "methods_and_checks": ["Plane-wave PAW DFT in VASP 6.6.1, as the difference of total energies with and without a core hole, corrected on a surface for the hole's periodic images. Each functional takes the same structure, which r²SCAN+rVV10 in our DFT code relaxed, mostly from a learned potential's proposal. Each element's binding energies are tied to one measured line, so the functionals' agreement on their size shows little, and it's their changes between members that test them. The runs have a frozen core, and on our test molecules r²SCAN's 2p shifts of Al, Si, P and S were on average 6 to 7% larger than all-electron PySCF's, by up to 0.6 eV, and some metals' were off by as large a share or more. A small shift whose initial- and final-state parts nearly cancel can be off by a larger one. A member with unlike atoms of an element gives the sort that its note names. Unless the quantity names an element, that atom can be of another element from one member to the next, as the one that binds comes first. Outside metals each face has its own zero, its vacuum level, so a change of binding energy between faces includes that of their potentials, and spectra wouldn't show it as it stands. Members can differ in their site and coverage, and their own records have the known errors."], "members": [{"member": "H2O", "note": "1s of O in OH, bonded to H, and to C of the surface; its own record has a doubt", "r²SCAN": 538.13, "HSE06": 538.11, "PBEsol": 538.12}, {"member": "MeOH", "note": "1s of O in CH3O, bonded to C, and to C of the surface", "r²SCAN": 538.11, "HSE06": 538.07, "PBEsol": 538.2}, {"member": "EtOH", "note": "1s of O in C2H5O, bonded to C, and to C of the surface", "r²SCAN": 537.89, "HSE06": 537.85, "PBEsol": 537.99}], "agreement": {"margin": 0.1, "all methods": {"on_each_member's_sign": {"agree": 3, "disagree": 0}, "on_each_pair's_order": {"agree": 2, "disagree": 0, "too_close_to_tell": 1}}, "HSE06 against r²SCAN": {"on_each_member's_sign": {"agree": 3, "disagree": 0}, "on_each_pair's_order": {"agree": 2, "disagree": 0, "too_close_to_tell": 1}, "mean_difference": -0.0333, "mean_absolute_difference_as_percent_of_the_mean_size": 0.0, "mean_absolute_difference_in_changes_between_members_as_percent_of_their_mean_size": 8.3}, "PBEsol against r²SCAN": {"on_each_member's_sign": {"agree": 3, "disagree": 0}, "on_each_pair's_order": {"agree": 2, "disagree": 0, "too_close_to_tell": 1}, "mean_difference": 0.06, "mean_absolute_difference_as_percent_of_the_mean_size": 0.0, "mean_absolute_difference_in_changes_between_members_as_percent_of_their_mean_size": 45.8}}}, {"quantity": "shift of the named atom's line from the free molecule's, in eV", "methods_and_checks": ["Plane-wave PAW DFT in VASP 6.6.1, as the difference of total energies with and without a core hole, corrected on a surface for the hole's periodic images. Each functional takes the same structure, which r²SCAN+rVV10 in our DFT code relaxed, mostly from a learned potential's proposal. Each element's binding energies are tied to one measured line, so the functionals' agreement on their size shows little, and it's their changes between members that test them. The runs have a frozen core, and on our test molecules r²SCAN's 2p shifts of Al, Si, P and S were on average 6 to 7% larger than all-electron PySCF's, by up to 0.6 eV, and some metals' were off by as large a share or more. A small shift whose initial- and final-state parts nearly cancel can be off by a larger one. A member with unlike atoms of an element gives the sort that its note names. Unless the quantity names an element, that atom can be of another element from one member to the next, as the one that binds comes first. Outside metals each face has its own zero, its vacuum level, so a change of binding energy between faces includes that of their potentials, and spectra wouldn't show it as it stands. Members can differ in their site and coverage, and their own records have the known errors."], "members": [{"member": "H2O", "note": "1s of O in OH, bonded to H, and to C of the surface; counted from free H2O's O bonded to 2 H; its own record has a doubt", "r²SCAN": -1.77, "HSE06": -1.79, "PBEsol": -1.78}, {"member": "MeOH", "note": "1s of O in CH3O, bonded to C, and to C of the surface; counted from free MeOH's O bonded to H and C", "r²SCAN": -0.99, "HSE06": -1.03, "PBEsol": -0.97}, {"member": "EtOH", "note": "1s of O in C2H5O, bonded to C, and to C of the surface; counted from free EtOH's O bonded to H and C", "r²SCAN": -0.87, "HSE06": -0.91, "PBEsol": -0.84}], "agreement": {"margin": 0.1, "all methods": {"on_each_member's_sign": {"agree": 3, "disagree": 0}, "on_each_pair's_order": {"agree": 3, "disagree": 0}}, "HSE06 against r²SCAN": {"on_each_member's_sign": {"agree": 3, "disagree": 0}, "on_each_pair's_order": {"agree": 3, "disagree": 0}, "mean_difference": -0.0333, "mean_absolute_difference_as_percent_of_the_mean_size": 2.8, "mean_absolute_difference_in_changes_between_members_as_percent_of_their_mean_size": 2.2}, "PBEsol against r²SCAN": {"on_each_member's_sign": {"agree": 3, "disagree": 0}, "on_each_pair's_order": {"agree": 3, "disagree": 0}, "mean_difference": 0.0133, "mean_absolute_difference_as_percent_of_the_mean_size": 1.7, "mean_absolute_difference_in_changes_between_members_as_percent_of_their_mean_size": 4.4}}}, {"quantity": "shift from the substrate's own line, of a surface atom that the species has changed, in eV", "methods_and_checks": ["Plane-wave PAW DFT in VASP 6.6.1, as the difference of total energies with and without a core hole, corrected on a surface for the hole's periodic images. Each functional takes the same structure, which r²SCAN+rVV10 in our DFT code relaxed, mostly from a learned potential's proposal. Each element's binding energies are tied to one measured line, so the functionals' agreement on their size shows little, and it's their changes between members that test them. The runs have a frozen core, and on our test molecules r²SCAN's 2p shifts of Al, Si, P and S were on average 6 to 7% larger than all-electron PySCF's, by up to 0.6 eV, and some metals' were off by as large a share or more. A small shift whose initial- and final-state parts nearly cancel can be off by a larger one. A member with unlike atoms of an element gives the sort that its note names. Unless the quantity names an element, that atom can be of another element from one member to the next, as the one that binds comes first. Outside metals each face has its own zero, its vacuum level, so a change of binding energy between faces includes that of their potentials, and spectra wouldn't show it as it stands. Members can differ in their site and coverage, and their own records have the known errors."], "members": [{"member": "H2O", "note": "1s of surface C bonded to 3 C, and to O of the species; its own record has a doubt", "r²SCAN": 1.0, "HSE06": 1.05, "PBEsol": 0.96}, {"member": "MeOH", "note": "1s of surface C bonded to 3 C, and to O of the species", "r²SCAN": 1.02, "HSE06": 1.08, "PBEsol": 0.98}, {"member": "EtOH", "note": "1s of surface C bonded to 3 C, and to O of the species", "r²SCAN": 0.99, "HSE06": 1.04, "PBEsol": 0.95}], "agreement": {"margin": 0.1, "all methods": {"on_each_member's_sign": {"agree": 3, "disagree": 0}, "on_each_pair's_order": {"agree": 0, "disagree": 0, "too_close_to_tell": 3}}, "HSE06 against r²SCAN": {"on_each_member's_sign": {"agree": 3, "disagree": 0}, "on_each_pair's_order": {"agree": 0, "disagree": 0, "too_close_to_tell": 3}, "mean_difference": 0.0533, "mean_absolute_difference_as_percent_of_the_mean_size": 5.3, "mean_absolute_difference_in_changes_between_members_as_percent_of_their_mean_size": null}, "PBEsol against r²SCAN": {"on_each_member's_sign": {"agree": 3, "disagree": 0}, "on_each_pair's_order": {"agree": 0, "disagree": 0, "too_close_to_tell": 3}, "mean_difference": -0.04, "mean_absolute_difference_as_percent_of_the_mean_size": 4.0, "mean_absolute_difference_in_changes_between_members_as_percent_of_their_mean_size": null}}}, {"quantity": "C 1s binding energy from the clean face's vacuum level, in eV", "methods_and_checks": ["Plane-wave PAW DFT in VASP 6.6.1, as the difference of total energies with and without a core hole, corrected on a surface for the hole's periodic images. Each functional takes the same structure, which r²SCAN+rVV10 in our DFT code relaxed, mostly from a learned potential's proposal. Each element's binding energies are tied to one measured line, so the functionals' agreement on their size shows little, and it's their changes between members that test them. The runs have a frozen core, and on our test molecules r²SCAN's 2p shifts of Al, Si, P and S were on average 6 to 7% larger than all-electron PySCF's, by up to 0.6 eV, and some metals' were off by as large a share or more. A small shift whose initial- and final-state parts nearly cancel can be off by a larger one. A member with unlike atoms of an element gives the sort that its note names. Unless the quantity names an element, that atom can be of another element from one member to the next, as the one that binds comes first. Outside metals each face has its own zero, its vacuum level, so a change of binding energy between faces includes that of their potentials, and spectra wouldn't show it as it stands. Members can differ in their site and coverage, and their own records have the known errors."], "members": [{"member": "MeOH", "note": "1s of C in CH3O, bonded to 3 H and O", "r²SCAN": 291.69, "HSE06": 291.7, "PBEsol": 291.63}, {"member": "EtOH", "note": "1s of C in C2H5O, bonded to 2 H, O and C", "r²SCAN": 291.64, "HSE06": 291.66, "PBEsol": 291.62}], "agreement": {"margin": 0.1, "all methods": {"on_each_member's_sign": {"agree": 2, "disagree": 0}, "on_each_pair's_order": {"agree": 0, "disagree": 0, "too_close_to_tell": 1}}, "HSE06 against r²SCAN": {"on_each_member's_sign": {"agree": 2, "disagree": 0}, "on_each_pair's_order": {"agree": 0, "disagree": 0, "too_close_to_tell": 1}, "mean_difference": 0.015, "mean_absolute_difference_as_percent_of_the_mean_size": 0.0, "mean_absolute_difference_in_changes_between_members_as_percent_of_their_mean_size": null}, "PBEsol against r²SCAN": {"on_each_member's_sign": {"agree": 2, "disagree": 0}, "on_each_pair's_order": {"agree": 0, "disagree": 0, "too_close_to_tell": 1}, "mean_difference": -0.04, "mean_absolute_difference_as_percent_of_the_mean_size": 0.0, "mean_absolute_difference_in_changes_between_members_as_percent_of_their_mean_size": null}}}]}